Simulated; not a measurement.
{"conductor": "CoSi2 (fluorite)", "boundary": "Σ5 (310)[001] symmetric tilt boundary", "disorientation_deg": 36.9, "guest": "Cu in place of Si", "series": ["The resistance that guests add to the Σ5 (310)[001] symmetric tilt boundary of CoSi2 (fluorite)", "The resistance that Cu adds to conductors' grain boundaries"], "method": "Landauer transmission at zero bias between two semi-infinite perfect crystals, from plane-wave PAW DFT in our DFT code, in r²SCAN, PBEsol and LAK (the meta-GGA of Lebeda, Aschebrock and Kümmel), all on one structure. The junction's potential comes from a slab of 351 atoms, with about 15 Å or more of each crystal, k-points that span 38 Å or more, a Gaussian smearing of 0.1 eV and no search for lower electronic states. Each crystal's potential comes from a bulk run of its own. The plane waves fade out smoothly around 510 eV in r²SCAN, 390 eV in PBEsol and 570 eV in LAK. The conductance per area, G, is averaged over the electrons' energies at 300 K, with the atoms at rest, and is summed over 310 inequivalent k-points in r²SCAN, which the program refined. With G₁ and G₂ the perfect crystals' ballistic conductances, the specific resistance is 1/G − (1/G₁ + 1/G₂)/2, a formula that takes the arriving electrons' directions to be randomised. 1 fΩ m² is 10⁻¹⁵ Ω m². Those sizes and methods are of the cell with 1.12 guests per nm². The clean boundary has the same cutoffs, in its own repeat.", "structure_found_by": "The clean boundary is flat, ordered and at 0 K. 6,984 trials on interatomic potentials, ranked by the learned potential PET-MAD, proposed its forms, at the crystal's own composition. r²SCAN relaxed the best in a periodic bicrystal, whose boundaries are about 12 Å apart, and this is the lowest that ended soundly, or the simplest that ties with it. It was then set between two perfect crystals at r²SCAN's lattice, which were held at the offset of that bicrystal's grains, and r²SCAN relaxed the 19 Å between them again, in a slab with about 7 Å or more of each. At 1.12 guests per nm², a learned potential proposed the guest's sites, r²SCAN relaxed 9 of them, and the lowest sound one was taken. Every cell was relaxed as a bicrystal with guests at one of its two boundaries, whose grains could part and slide, and then between perfect crystals as the clean one was. The guests are an ordered array, and not a random one. The dilute guest had no moment over 0.1 μB, so no cell has spin.", "tests": "On 15 ordered grain boundaries in 11 conductors, 25 Å of each crystal in the slab changed the resistance by at most 0.5%. Relaxing a region about 10 Å thicker around each of those boundaries changed its resistance by at most 2%. As a second code, SIESTA with TBtrans repeated 200 of our smaller ordered boundaries in PBEsol, on the same structures and by the same formula. Of those, 95 had a guest, and 183 were drawn at random. It gave no result on 2 more. Our DFT code's whole resistance differed from SIESTA's by a median 1.3%, and by at most 20%. In seven null tests, in which the guest was the host's own atom in a shaken supercell, the resistance came within 1.5% of the clean boundary's, and our margin for a real change is twice that. Without the refined run, what the guests add in the main method moved by a median 0.2% of the clean boundary's resistance, and by at most 3%, in 51 cells of 19 cases. A null test at copper's coherent twin was then 3.6% off, so without that run the margin is 7% at a boundary that reflects under a tenth.", "lab_check": "We found no usable measurement of what a known amount of an impurity adds to a boundary's resistance. On elemental metals' clean boundaries this method missed its lab check, as in earlier studies, since real polycrystals resisted up to several times as much.", "doubts": ["Some of these results are doubtful; see the notes after them."], "the_dilute_site": {"about": "In r²SCAN, PBEsol and RPBE, on r²SCAN's structures, scaled to each method's lattice, at a fixed length and at 0 K. A negative energy favours the boundary over the guest's lowest such site in the bulk. In 20 tests, twice the area moved such an energy by about 0.04 eV on average (3 to 6% of the mean size), and by 0.2 eV at most. The lab check above isn't of these energies.", "sort": "in place of Si", "distance_from_the_boundary's_plane_A": 1.05, "segregation_energy_eV": {"r²SCAN": -1.27, "PBEsol": -1.15, "RPBE": -1.04}}, "by_coverage": [{"guests_per_nm2": 1.12, "guests'_spacing_along_their_rows_and_between_those_A": [8.4, 10.6], "doubts": ["Some of these results are doubtful; see the notes after them."], "results": {"r²SCAN": {"specific_resistance_fOhm_m2": 2.41, "conductance_per_fOhm_m2": 0.2724, "perfect_crystal's_ballistic_conductance_per_fOhm_m2": 0.795, "percent_of_channels_reflected": 65.7, "program's_estimate_of_the_k_sum's_error_in_the_conductance_percent": 0.8}, "PBEsol": {"specific_resistance_fOhm_m2": 2.31, "conductance_per_fOhm_m2": 0.2818, "perfect_crystal's_ballistic_conductance_per_fOhm_m2": 0.809, "percent_of_channels_reflected": 65.1, "program's_estimate_of_the_k_sum's_error_in_the_conductance_percent": 0.8}, "LAK": {"specific_resistance_fOhm_m2": 2.51, "conductance_per_fOhm_m2": 0.2648, "perfect_crystal's_ballistic_conductance_per_fOhm_m2": 0.786, "percent_of_channels_reflected": 66.3, "program's_estimate_of_the_k_sum's_error_in_the_conductance_percent": 0.9}}, "clean_boundary's_specific_resistance_fOhm_m2": {"r²SCAN": 2.35, "PBEsol": 2.23, "LAK": 2.47}, "added_resistance_fOhm_m2": {"r²SCAN": 0.06, "PBEsol": 0.08, "LAK": 0.03}, "added_as_percent_of_the_clean": {"r²SCAN": 3, "PBEsol": 4, "LAK": 1}, "agreement": "The change is within our margin of 3% in some of the methods.", "in_r²SCAN": {"guest's_neighbours_within_1.25_times_its_shortest_bonds_A": {"Co": [2.37], "Si": [2.38, 2.39, 2.43, 2.44, 2.55, 2.58]}, "widening_over_the_clean_boundary_A": 0.0, "grains'_slide_from_the_start_A": 0.02, "largest_change_in_a_distance_under_3.5_A_from_the_start_A": 0.02, "guest's_Bader_charge_e": -0.28}, "notes_on_the_results": {"doubts": ["In r²SCAN and PBEsol and LAK this cell or the clean one lacks the second, refined self-consistent run, so their difference is less sure."]}}], "the_boundary": {"about": "In r²SCAN, for the clean boundary in the periodic bicrystal. A bond joins unlike atoms within 2.88 Å. An atom is disturbed if its neighbours lie, as a root mean square, over a tenth of the shortest bond from their places in either grain.", "lattice_constants_A": [5.316, 5.316, 5.316], "energy_J_m2": 1.29, "excess_volume_A3_per_A2": 0.22, "repeat's_area_A2": 89.4, "the_boundary's_plane_is": "no mirror or glide plane", "disturbed_atoms_per_nm2": 56.0, "net_bonds_missing_per_nm2": 7.8, "shortest_distances_A": {"bicrystal": {"Co–Co": 2.49, "Co–Si": 2.18, "Si–Si": 2.38}, "bulk": {"Co–Co": 3.76, "Co–Si": 2.3, "Si–Si": 2.66}}}, "structure_at_1.12_guests_per_nm2": {"guest's_place_among_the_atoms_between_counted_from_0": 69, "repeat_in_the_plane_A": [[10.6311, 0.0, 0.0], [0.0, 8.4046, 0.0]], "lower_crystal": {"fills_the_heights_below_A": 3.239, "vectors_A": [[-5.3155, 0.0, 0.0], [0.0, -8.4046, 0.0], [2.6578, -2.5214, 0.8405]], "atoms_A": [["Co", -0.011, 6.867, 1.138], ["Si", 1.318, 6.027, 2.819], ["Si", 3.976, 4.346, 6.18]]}, "atoms_between_A": [["Si", 6.632, 3.505, 3.664], ["Si", 1.328, 3.499, 3.666], ["Si", 3.978, 3.505, 3.663], ["Si", 9.283, 3.501, 3.667], ["Co", 7.958, 7.711, 3.653], ["Co", 2.652, 7.709, 3.66], ["Si", 9.279, 0.991, 4.49], ["Si", 3.987, 0.977, 4.505], ["Si", 6.623, 0.978, 4.509], ["Si", 1.325, 0.988, 4.494], ["Co", -0.012, 5.184, 4.493], ["Co", 5.306, 5.186, 4.501], ["Si", 1.322, 6.865, 5.336], ["Si", 6.628, 6.871, 5.342], ["Si", 9.287, 6.868, 5.329], ["Si", 3.983, 6.866, 5.345], ["Co", 2.668, 2.659, 5.352], ["Co", 7.94, 2.662, 5.354], ["Si", 3.995, 4.341, 6.189], ["Si", 9.27, 4.36, 6.157], ["Si", 1.347, 4.362, 6.143], ["Si", 6.625, 4.35, 6.194], ["Co", 5.305, 0.145, 6.213], ["Co", -0.02, 0.149, 6.163], ["Si", 9.274, 1.821, 7.018], ["Si", 1.327, 1.817, 7.012], ["Co", 2.662, 6.027, 7.031], ["Co", 7.958, 6.046, 7.022], ["Si", 3.968, 1.817, 7.058], ["Si", 6.634, 1.828, 7.072], ["Co", 0.009, 3.538, 7.79], ["Si", 1.315, 7.709, 7.814], ["Si", 9.276, 7.738, 7.846], ["Si", 3.998, 7.684, 7.891], ["Si", 6.608, 7.685, 7.901], ["Co", 5.311, 3.521, 7.916], ["Si", 9.343, 5.245, 8.657], ["Si", 1.299, 5.23, 8.683], ["Si", 6.708, 5.159, 8.716], ["Si", 3.927, 5.157, 8.729], ["Co", 2.608, 0.928, 8.746], ["Co", 7.949, 0.958, 8.77], ["Si", 9.294, 2.661, 9.396], ["Si", 1.314, 2.677, 9.452], ["Si", 3.903, 2.694, 9.493], ["Co", 0.001, 7.025, 9.551], ["Co", 5.311, 6.772, 9.656], ["Si", 6.657, 2.746, 9.648], ["Si", 3.968, 0.089, 10.353], ["Si", 6.607, 0.086, 10.39], ["Co", 8.193, 4.341, 10.396], ["Co", 2.528, 4.322, 10.474], ["Si", 9.304, 0.291, 10.57], ["Si", 1.255, 0.308, 10.577], ["Si", 1.356, 6.2, 11.118], ["Si", 9.249, 6.216, 11.123], ["Co", 5.178, 1.843, 11.149], ["Co", 10.559, 2.174, 11.174], ["Si", 3.877, 6.046, 11.189], ["Si", 6.711, 5.863, 11.191], ["Co", 0.024, 4.637, 12.011], ["Si", 4.231, 3.762, 12.244], ["Co", 6.59, 3.623, 12.258], ["Si", 3.373, 1.252, 12.395], ["Si", 6.977, 1.347, 12.422], ["Si", 1.732, 3.059, 12.434], ["Si", 8.844, 3.21, 12.436], ["Co", 7.959, 7.652, 12.455], ["Co", 2.57, 7.569, 12.497], ["Cu", 10.561, 1.592, 13.472], ["Si", 6.708, 5.74, 13.569], ["Si", 1.33, 5.725, 13.569], ["Si", 9.331, 5.769, 13.57], ["Si", 3.899, 5.926, 13.589], ["Co", 5.16, 1.893, 13.637], ["Co", 2.812, 4.035, 14.281], ["Si", 9.245, 8.234, 14.379], ["Si", 6.599, 8.373, 14.384], ["Si", 1.365, 8.265, 14.393], ["Co", 7.999, 4.102, 14.398], ["Si", 3.99, 8.383, 14.401], ["Co", 5.323, 6.646, 15.124], ["Si", 1.413, 2.419, 15.222], ["Co", 0.024, 6.612, 15.212], ["Si", 9.233, 2.422, 15.273], ["Si", 6.642, 2.467, 15.3], ["Si", 3.972, 2.429, 15.434], ["Si", 1.393, 4.92, 16.026], ["Co", 7.961, 0.71, 16.057], ["Si", 9.303, 4.94, 16.072], ["Si", 4.024, 4.951, 16.079], ["Si", 6.648, 4.958, 16.086], ["Co", 2.652, 0.705, 16.105], ["Co", 0.037, 3.246, 16.83], ["Si", 9.317, 7.457, 16.905], ["Si", 6.636, 7.443, 16.906], ["Si", 4.013, 7.451, 16.907], ["Si", 1.32, 7.443, 16.925], ["Co", 5.333, 3.291, 16.997], ["Si", 9.312, 1.575, 17.74], ["Co", 2.673, 5.772, 17.73], ["Si", 1.332, 1.573, 17.766], ["Co", 7.985, 5.783, 17.751], ["Si", 6.66, 1.573, 17.758], ["Si", 3.992, 1.568, 17.798], ["Si", 9.333, 4.085, 18.561], ["Si", 1.331, 4.091, 18.571], ["Co", 0.0, 8.304, 18.602], ["Co", 5.327, 8.292, 18.595], ["Si", 6.678, 4.116, 18.636], ["Si", 3.981, 4.11, 18.636], ["Si", 3.993, 6.612, 19.438], ["Si", 9.314, 6.612, 19.435], ["Si", 6.657, 6.615, 19.445], ["Si", 1.338, 6.61, 19.426], ["Co", 2.652, 2.417, 19.451], ["Co", 7.998, 2.412, 19.435], ["Si", 1.335, 0.727, 20.288], ["Si", 6.659, 0.73, 20.281], ["Si", 3.994, 0.729, 20.289], ["Si", 9.311, 0.729, 20.29], ["Co", 0.01, 4.924, 20.26], ["Co", 5.325, 4.94, 20.296], ["Si", 9.314, 3.253, 21.122], ["Si", 3.996, 3.25, 21.128], ["Si", 1.334, 3.254, 21.13], ["Si", 6.659, 3.249, 21.123], ["Co", 7.989, 7.453, 21.121], ["Co", 2.663, 7.451, 21.116], ["Si", 6.66, 5.777, 21.965], ["Si", 1.332, 5.771, 21.951], ["Si", 9.318, 5.77, 21.954], ["Si", 3.992, 5.777, 21.965], ["Co", 5.327, 1.571, 21.963], ["Co", 0.009, 1.573, 21.967]], "upper_crystal": {"fills_the_heights_above_A": 22.383, "vectors_A": [[5.3155, 0.0, 0.0], [0.0, 8.4046, 0.0], [-2.6578, 2.5214, 0.8405]], "atoms_A": [["Co", 5.326, 8.295, 18.601], ["Si", 3.997, 9.136, 20.282], ["Si", 1.339, 10.816, 23.644]]}}, "notes_on_the_results": {"doubts": ["Few or none of the search's random starts led straight to this form, so a lower one may well exist."]}, "run_times": ["r²SCAN relaxation between two leads, in our DFT code (231 atoms): 19 s on one H200.", "r²SCAN relaxation of a bicrystal and its third vector, in our DFT code, 2 runs (174 atoms): 60 to 666 s each on 32 vCPUs (AMD EPYC, Intel Xeon).", "r²SCAN relaxation between two leads, in our DFT code (231 atoms): 28 s on one H100.", "r²SCAN transmission in our DFT code, 2 runs (351 atoms): 366 to 470 s each on one H100.", "PBEsol transmission in our DFT code, 2 runs (351 atoms): 321 to 323 s each on one H100.", "LAK transmission in our DFT code, 2 runs (351 atoms): 425 to 471 s each on one H100."]}